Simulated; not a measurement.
{"formula": "Ag2MnInS4", "space_group": "I-4", "property": "magnetic ground state among collinear orders", "method": {"name": "r²SCAN", "program": "dft", "known_error": "On metals of V to Ni other than oxides and halides in our tests, it told rightly whether a magnet has a net moment or is an antiferromagnet in 82 of 96, made strong magnets' net moments 14% too large on average, and gave moments to 13 of 22 that have no magnetic order. Its competing phases and elements may have used one too. Put on one zero, their energies agreed within 0.13 meV per atom in nine of ten, but about one magnetic run in fifty ended in another state."}, "notes": ["The moments are spins alone, and a site's is that within a sphere whose radius is about 0.4 of its atom's shortest bond.", "A label such as Ag1 counts that element's sites, in the structure's order.", "The polarisation is averaged over about 0.1 eV.", "Without a U, r²SCAN can turn an insulating sulfide or selenide with moments into a metal, as r²SCAN did GaV₄S₈ in our tests, though most such metals had no gap in HSE06 either.", "r²SCAN can give a metal moments that are too large, or that the real one lacks, and can choose the wrong order."], "caution": "Some of these results are doubtful; see the notes after them.", "values": {"magnetic_order": "ferromagnetic", "kind_of_order_is_decided_in_this_method": true, "net_moment_μB_per_formula_unit": 4.0, "magnetisation_T": 0.25, "site_moments_μB": {"Ag1": -0.06, "Ag2": -0.07, "Mn": 3.87, "S": -0.06}, "spin_polarisation_at_fermi_level_percent": 100, "whole_band_gap_of_the_insulating_spin_eV": 2.07, "list_of_orders": [{"order": "parallel spins", "energy_meV_per_magnetic_atom": 0}, {"order": "spins opposed in 1/4 of the Mn–Mn pairs at 5.76 Å and 1/4 at 6.89 Å", "energy_meV_per_magnetic_atom": 50}, {"order": "spins opposed in all of the Mn–Mn pairs at 5.76 Å and half at 6.89 Å", "energy_meV_per_magnetic_atom": 79}, {"order": "spins opposed in half of the Mn–Mn pairs at 5.76 Å and half at 6.89 Å", "energy_meV_per_magnetic_atom": 105}]}, "structure": {"cell": {"a": 5.762, "c": 11.118}, "sites": [["Ag", "2a", 0, 0, 0], ["Ag", "2c", 0, 0.5, 0.25], ["Mn", "2b", 0, 0, 0.5], ["In", "2d", 0, 0.5, 0.75], ["S", "8g", 0.2327, 0.2394, 0.6201]], "relaxed_in": "r²SCAN", "starting_structure": "a calculated one from the Alexandria database"}, "ground_state": {"method": "r²SCAN", "program": "dft", "energy_above_hull_meV_per_atom": 45}, "notes_on_the_results": {"notes": ["By their coarse meshes of k-points, the list's energies can be several meV off.", "This is the lowest state found from seven collinear starts. The list's distances and energies, per Mn, are from rougher runs with fewer k-points, on the structure relaxed from parallel spins. With the two compared states relaxed and with the full k-points, the best other state of short period (spins opposed in all of the pairs at 5.76 Å and half at 6.89 Å) lies 74 meV per Mn higher. An order that turns over less often, as with two layers up and two down, or unevenly, as with one spin in four, lies closer to parallel spins, at +50 meV per Mn in the rougher runs, but isn't counted as the best other state. The list leaves out further states, from +110 up.", "The Mn ions lie on a symmetry axis and, by a rough count from the net moment, may have their d level partly filled. Uniform strains that split it led to no clearly lower state, but no run started from a Jahn–Teller distortion that alternates from ion to ion. So r²SCAN could have missed a gap that needs such a distortion, or an order of the orbitals or charges.", "It is a half-metal, with its gap in the minority spin."]}}